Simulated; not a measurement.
{"formula": "Na2CrSe3", "space_group": "C2/m", "property": "plasma frequency and Fermi velocity", "method": {"name": "r²SCAN", "program": "The DFT code and BoltzTraP2 26.3.1", "known_error": "In our tests on 28 metals, its plasma frequencies missed the measured ones by 13% in the median and were mostly too high, most of all in the magnets Fe and FeSn, at 1.7 and 2.6 times the measured."}, "notes": ["BoltzTraP2 interpolated the bands from 1791 irreducible k-points. The sums over the Fermi surface are at 300 K, without spin–orbit coupling. The plasma frequency is Drude's, unscreened. All electrons are taken to have one mean free path λ, which isn't calculated. Correlations that make electrons heavier are left out.", "These are the figures of the magnetic order that is given, and can change much with that order.", "The remaining notes are on the crystal's structure and ground state.", "Without a U, r²SCAN can turn an insulating sulfide or selenide with moments into a metal, as r²SCAN did GaV₄S₈ in our tests, though most such metals had no gap in HSE06 either.", "r²SCAN can give a metal moments that are too large, or that the real one lacks, and can choose the wrong order."], "values": {"plasma_frequency_eV": 0.98, "rms_fermi_velocity_1e5_m_per_s": 1.68, "resistivity_times_mean_free_path_1e-16_ohm_m2": 94.4, "lowest_plasma_frequency_eV": 0.79, "highest_plasma_frequency_eV": 1.11, "resistivity_times_mean_free_path_along_best_axis_1e-16_ohm_m2": 73.0, "resistivity_times_mean_free_path_along_worst_axis_1e-16_ohm_m2": 139, "spin_polarisation_of_current_percent": 30}, "structure": {"cell": {"a": 6.63, "b": 11.534, "c": 7.223, "beta": 108.31}, "sites": [["Na", "2a", 0, 0, 0], ["Na", "2d", 0, 0.5, 0.5], ["Na", "4g", 0, 0.3467, 0], ["Cr", "4h", 0, 0.1678, 0.5], ["Se", "4i", 0.1987, 0, 0.7092], ["Se", "8j", 0.2414, 0.1873, 0.2888]], "relaxed_in": "r²SCAN", "starting_structure": "a calculated one from the Alexandria database"}, "ground_state": {"method": "r²SCAN", "program": "dft", "energy_above_hull_meV_per_atom": 100, "magnetic_order": "ferromagnetic"}, "notes_on_the_results": {"notes": ["The plasma frequency is 1.11 eV at 3° from a, 1.01 along b and 0.79 at 3° from the normal to the ab plane, with a root mean square of 0.98.", "The resistivity times λ is 73.0 × 10⁻¹⁶ Ω m² at 2° from a, 91.8 along b and 139 at 2° from the normal to the ab plane, with a harmonic mean of 94.4.", "The mean plasma frequency is 0.79 eV for the majority spin and 0.58 eV for the minority spin, which add in squares. In these sums the two spins have 0.21 and 0.07 states per eV and atom, with root-mean-square velocities of 1.57 and 1.97 × 10⁵ m/s. With one relaxation time, the current's spin polarisation is 30%, in favour of the majority spin."]}, "run_times": {"this_property": ["r²SCAN single point with band energies, 9 runs (12 atoms, 8×8×8 k-mesh, spin-polarised): from 56 s (bands at 88 k-points) to 2.0 min (bands at 597 k-points) on 16 vCPUs (Intel Xeon), summing to 13 min.", "BoltzTraP2, band interpolation and Boltzmann transport, 4 runs (12 atoms, 9 bands): from 3 s (88 irreducible k-points) to 15 s (1,791 irreducible k-points) on 4 vCPUs (AMD EPYC), summing to 27 s.", "Together these used 3.4 vCPU-hours."]}}